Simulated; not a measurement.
{"formula": "Yb2SiO4(CO3)", "space_group": "P-1", "property": "band gap", "method": {"name": "HSE06, without phonons or spin–orbit coupling", "program": "dft", "known_error": "We have no test on such magnets, and in our tests on 44 magnetic insulators of 3d metals HSE06 missed the measured gap by 0.7 eV on average."}, "notes": ["Whether the gap is direct is judged in the zone of the magnetic cell, which is twice as large as the crystal's primitive cell and folds its bands.", "Spin–orbit coupling, which is left out, splits a partly filled f shell, and may change this gap markedly.", "The remaining notes are on the crystal's structure and ground state.", "r²SCAN binds trivalent Yb too weakly, by about 0.6 eV for each Yb atom beyond its usual error, and divalent YbCl₂ by 0.4, in our tests against measurement. It also puts Yb's filled 4f levels too high, which narrows the gap of a compound of divalent Yb or closes it.", "r²SCAN can choose the wrong magnetic order, or give one to a crystal that really has none."], "values": {"band_gap_eV": 4.33, "gap_type": "indirect, but nearly direct", "least_direct_gap_eV": 4.34, "band_gap_with_spin_orbit_eV": null}, "structure": {"cell": {"a": 6.397, "b": 6.532, "c": 6.57, "alpha": 95.3, "beta": 116.23, "gamma": 93.2}, "sites": [["Yb", "2i", 0.2483, 0.0833, 0.3009], ["Yb", "2i", 0.2451, 0.3317, 0.8153], ["Si", "2i", 0.2351, 0.8417, 0.7564], ["C", "2i", 0.305, 0.5873, 0.2665], ["O", "2i", 0.0256, 0.2438, 0.4434], ["O", "2i", 0.1553, 0.7141, 0.2505], ["O", "2i", 0.1684, 0.0173, 0.9114], ["O", "2i", 0.233, 0.3991, 0.166], ["O", "2i", 0.3682, 0.6644, 0.9049], ["O", "2i", 0.3915, 0.9642, 0.6578], ["O", "2i", 0.4757, 0.3536, 0.6241]], "relaxed_in": "r²SCAN", "starting_structure": "a guess, made by putting other elements into another crystal's structure, and relaxing or resizing it with learned potentials"}, "ground_state": {"method": "r²SCAN", "program": "dft", "energy_above_hull_meV_per_atom": 0, "band_gap_eV": 0.62, "band_gap_with_spin_orbit_eV": 0.61, "magnetic_order": "antiferromagnetic"}, "notes_on_the_results": {"notes": ["HSE06 with spin–orbit coupling isn't set up here for magnets. The change that the coupling makes in r²SCAN would leave a gap of 4.32 eV, but what it does to this partly filled shell there needn't hold in HSE06."]}, "run_times": {"this_property": ["HSE06 single point with band energies, with its SCF unconverged (44 atoms, 18 k-points, bands at 7 k-points, spin-polarised): 4.8 min on 32 vCPUs (Intel Xeon).", "HSE06 single point with band energies (44 atoms, 18 k-points, bands at 7 k-points, spin-polarised): 2.2 h on 32 vCPUs (Intel Xeon).", "Together these used 75 vCPU-hours."]}}